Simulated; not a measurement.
{"formula": "RhPt2Au", "space_group": "R-3m", "property": "magnetic moments under pressure", "method": {"name": "r²SCAN, from cells of slightly less and more volume with the shape and atoms relaxed, at 0 K", "program": "dft", "known_error": "In our tests of r²SCAN on three strongly magnetic metals, the net moment's fall with pressure was within 12% of the measured one in two of them, but three times too small in YFe₂, and in 29 crystals whose d ln m/d ln V was 1 or more, another meta-GGA found no magnetic order in half, and typically differed by a factor of two in the rest."}, "notes": ["The values leave out spin–orbit coupling.", "The remaining notes are on the crystal's structure and ground state.", "The magnetic orders were compared without spin–orbit coupling, which is strong on Rh, and can change which is lowest.", "r²SCAN can give a metal moments that are too large, or that the real one lacks, and can choose the wrong order."], "caution": "Some of these results are doubtful; see the notes after them.", "structure": {"cell": {"a": 2.794, "c": 27.654}, "sites": [["Rh", "3a", 0, 0, 0], ["Pt", "6c", 0, 0, 0.2537], ["Au", "3b", 0, 0, 0.5]], "relaxed_in": "r²SCAN", "starting_structure": "a calculated one from the Alexandria database"}, "values": {"log_moment_slope_with_log_volume": null, "hydrostatic_bulk_modulus_GPa": 210}, "ground_state": {"method": "r²SCAN", "program": "dft", "energy_above_hull_meV_per_atom": 48, "magnetic_order": "ferromagnetic", "kind_of_order_is_decided_in_this_method": false}, "notes_on_the_results": {"notes": ["With 2% less and more volume (steps of 0.02 in ln V), and the shape and atoms relaxed, in the same magnetic order, the pressure changes by +4.32 and −4.10 GPa, which is a bulk modulus of 210 GPa. Each 1% of volume changes a by 0.32% and c by 0.36%.", "The integral of the spin density's size, which is 0.56 μB per atom, changes by −11.78% when squeezed and by +4.88% when stretched. Those make no single slope, as where the spin state changes. The squeezed side alone gives a d ln m/d ln V of 5.89 and the stretched side 2.44, and neither counts as a result.", "The remaining notes are on the crystal's structure and ground state.", "The magnetic order is undecided, since the lowest states are too close to rank with confidence."]}, "run_times": {"this_property": ["r²SCAN relaxation in a fixed cell, 7 runs (4 atoms, 3,456 k-points, spin-polarised): from 16 s to 33 s (both of those: 3 steps) on 16 vCPUs, summing to 2.4 min."]}}